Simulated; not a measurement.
{"material": "amorphous Hf₀.₇Si₀.₃O₁.₄₅N₀.₃₆ on 4H-SiC", "family": "amorphous insulators on GaN and silicon carbide", "design": {"channel": "4H-SiC", "host": "Hf", "guest": "Si", "share": 0.3, "nitrogen": 0.2}, "what": "one periodic stack of amorphous Hf₀.₇Si₀.₃O₁.₄₅N₀.₃₆ and 4H-SiC(0001), with two interfaces", "formula": "Hf26C120H24N16O62Si131", "method": "Quenched from the melt with the learned potential PET-MAD, and partly relaxed in r²SCAN with the channel's inner planes held. The barriers use this stack's line-up, HSE06 edges for the channel, and dielectric-dependent PBE0 edges for the vibrating glass. The channel is two mirrored halves, whose backs are capped with hydrogen and face each other across a gap.", "check_against_measurements": {"summary": "Barriers for holes were compared with 18 photoemission values from three groups, mostly of simple oxides on GaN. A change of insulator within one group's values was 0.63 eV off, against 1.03 eV for predicting no change, but among the metal oxides alone it was hardly better than predicting no change. Barriers for electrons failed the same check (1.6 eV off, no better than no change), and oxynitrides, the interface's own dipole and the other properties are unchecked.", "properties": {"barrier for holes": {"bar": "missed, with an error in a change of 0.63 eV, where 0.5 was allowed and predicting no change gives 1.03", "least_change_taken_as_resolved": "0.65 eV"}}, "failed": {"barrier for electrons": "an error in a change of 1.63 eV, against a bar of 0.50 and 1.60 for predicting no change"}}, "known_limit": "Against 12 measured cases on GaN and SiC, ten of this method's conduction edges were within about 0.8 eV, as often high as low. MgO's was about 3 eV too low, and that of an oxide of Al and Ti 1.5 eV too high. So a change in the barrier for electrons between insulators was no better than predicting none.", "caveats": ["By our own rule, a cell is partly crystallised if its cations' strongest Bragg peak is over half a perfect crystal's. Glassy ones have 0.15 to 0.4 of it, and some lie between.", "The hybrid's gaps of these glasses can miss those of real films by about 2 eV either way. Silica's is 9.9 eV against a measured 8.9 (Afanas'ev and Stesmans, 2000), and MgO's barriers on GaN are 2.3 eV for holes and 0.1 for electrons, against a measured 1.2 and 2.8 (Supardan and colleagues, 2019)."], "against_photoemission": "This very pair wasn't compared. In the check's HfO₂ on 4H-SiC, the insulator's conduction edge over the channel's valence edge is 0.23 eV above one group's measured value, and the barrier for holes is 0.57 eV above one group's measured value. Nitrogen moves the valence edge, and this design may miss by another amount.", "quench_ps": 13.8, "partly_crystallised": false, "strongest_bragg_peak_of_the_cations": 0.244, "barriers_ev": {"electrons": 1.01, "holes": 1.12}, "r2scan_gap_at_one_k_point_ev": 3.06, "largest_force_left_ev_angstrom": 0.086, "structure_from_learned_potential": {"lattice_angstrom": [[9.228, 5.328, 0.0], [-9.228, 5.328, 0.0], [0.0, 0.0, 44.928]], "sites_fractional": [["Si", 0.9983, 0.5036, 0.6087], ["Si", 0.1685, 0.8375, 0.6072], ["Si", 0.9987, 0.9974, 0.6103], ["Si", 0.161, 0.337, 0.6106], ["Si", 0.3296, 0.6659, 0.6103], ["Si", 0.3304, 0.1772, 0.61], ["Si", 0.4979, 0.504, 0.6079], ["Si", 0.6635, 0.8308, 0.6107], ["Si", 0.498, 0.9994, 0.6127], ["Si", 0.6579, 0.3326, 0.6131], ["Si", 0.8296, 0.6671, 0.6095], ["Si", 0.8279, 0.1656, 0.6117], ["C", 0.1669, 0.6696, 0.5951], ["C", 0.3355, 0.0074, 0.5973], ["C", 0.1604, 0.1688, 0.5967], ["C", 0.328, 0.5, 0.5957], ["C", 0.4969, 0.8331, 0.5973], ["C", 0.4983, 0.3363, 0.5956], ["C", 0.6661, 0.6692, 0.5949], ["C", 0.8314, 0.9996, 0.5976], ["C", 0.6622, 0.1668, 0.598], ["C", 0.8278, 0.4981, 0.5973], ["C", 0.9988, 0.8329, 0.5949], ["C", 0.9942, 0.3329, 0.5964], ["Si", 0.1669, 0.667, 0.5533], ["Si", 0.3347, 0.002, 0.5543], ["Si", 0.1653, 0.1673, 0.5541], ["Si", 0.332, 0.4999, 0.5537], ["Si", 0.4994, 0.8333, 0.5545], ["Si", 0.5002, 0.3336, 0.5539], ["Si", 0.6669, 0.6676, 0.5535], ["Si", 0.833, 0.9999, 0.5546], ["Si", 0.6657, 0.1668, 0.555], ["Si", 0.8316, 0.4989, 0.5544], ["Si", 0.9994, 0.8331, 0.5534], ["Si", 0.9986, 0.3326, 0.5541], ["C", 0.1667, 0.5, 0.54], ["C", 0.3333, 0.8333, 0.54], ["C", 0.1667, 1.0, 0.54], ["C", 0.3333, 0.3333, 0.54], ["C", 0.5, 0.6667, 0.54], ["C", 0.5, 0.1667, 0.54], ["C", 0.6667, 0.5, 0.54], ["C", 0.8333, 0.8333, 0.54], ["C", 0.6667, 1.0, 0.54], ["C", 0.8333, 0.3333, 0.54], ["C", 0.0, 0.6667, 0.54], ["C", 0.0, 0.1667, 0.54], ["Si", 0.1667, 0.5, 0.4979], ["Si", 0.3333, 0.8333, 0.4979], ["Si", 0.1667, 1.0, 0.4979], ["Si", 0.3333, 0.3333, 0.4979], ["Si", 0.5, 0.6667, 0.4979], ["Si", 0.5, 0.1667, 0.4979], ["Si", 0.6667, 0.5, 0.4979], ["Si", 0.8333, 0.8333, 0.4979], ["Si", 0.6667, 1.0, 0.4979], ["Si", 0.8333, 0.3333, 0.4979], ["Si", 0.0, 0.6667, 0.4979], ["Si", 0.0, 0.1667, 0.4979], ["C", 0.1667, 0.6667, 0.4838], ["C", 0.3333, 0.0, 0.4838], ["C", 0.1667, 0.1667, 0.4838], ["C", 0.3333, 0.5, 0.4838], ["C", 0.5, 0.8333, 0.4838], ["C", 0.5, 0.3333, 0.4838], ["C", 0.6667, 0.6667, 0.4838], ["C", 0.8333, 0.0, 0.4838], ["C", 0.6667, 0.1667, 0.4838], ["C", 0.8333, 0.5, 0.4838], ["C", 0.0, 0.8333, 0.4838], ["C", 0.0, 0.3333, 0.4838], ["Si", 0.1667, 0.6667, 0.4418], ["Si", 0.3333, 0.0, 0.4418], ["Si", 0.1667, 0.1667, 0.4418], ["Si", 0.3333, 0.5, 0.4418], ["Si", 0.5, 0.8333, 0.4418], ["Si", 0.5, 0.3333, 0.4418], ["Si", 0.6667, 0.6667, 0.4418], ["Si", 0.8333, 0.0, 0.4418], ["Si", 0.6667, 0.1667, 0.4418], ["Si", 0.8333, 0.5, 0.4418], ["Si", 0.0, 0.8333, 0.4418], ["Si", 0.0, 0.3333, 0.4418], ["C", 1.0, 0.5, 0.4279], ["C", 0.1667, 0.8333, 0.4279], ["C", 0.0, 0.0, 0.4279], ["C", 0.1667, 0.3333, 0.4279], ["C", 0.3333, 0.6667, 0.4279], ["C", 0.3333, 0.1667, 0.4279], ["C", 0.5, 0.5, 0.4279], ["C", 0.6667, 0.8333, 0.4279], ["C", 0.5, 1.0, 0.4279], ["C", 0.6667, 0.3333, 0.4279], ["C", 0.8333, 0.6667, 0.4279], ["C", 0.8333, 0.1667, 0.4279], ["Si", 1.0, 0.5, 0.3858], ["Si", 0.1667, 0.8333, 0.3858], ["Si", 0.0, 0.0, 0.3858], ["Si", 0.1667, 0.3333, 0.3858], ["Si", 0.3333, 0.6667, 0.3858], ["Si", 0.3333, 0.1667, 0.3858], ["Si", 0.5, 0.5, 0.3858], ["Si", 0.6667, 0.8333, 0.3858], ["Si", 0.5, 1.0, 0.3858], ["Si", 0.6667, 0.3333, 0.3858], ["Si", 0.8333, 0.6667, 0.3858], ["Si", 0.8333, 0.1667, 0.3858], ["C", 0.1667, 0.6667, 0.3717], ["C", 0.3333, 0.0, 0.3717], ["C", 0.1667, 0.1667, 0.3717], ["C", 0.3333, 0.5, 0.3717], ["C", 0.5, 0.8333, 0.3717], ["C", 0.5, 0.3333, 0.3717], ["C", 0.6667, 0.6667, 0.3717], ["C", 0.8333, 0.0, 0.3717], ["C", 0.6667, 0.1667, 0.3717], ["C", 0.8333, 0.5, 0.3717], ["C", 0.0, 0.8333, 0.3717], ["C", 0.0, 0.3333, 0.3717], ["H", 0.1667, 0.6667, 0.3479], ["H", 0.3333, 0.0, 0.3479], ["H", 0.1667, 0.1667, 0.3479], ["H", 0.3333, 0.5, 0.3479], ["H", 0.5, 0.8333, 0.3479], ["H", 0.5, 0.3333, 0.3479], ["H", 0.6667, 0.6667, 0.3479], ["H", 0.8333, 0.0, 0.3479], ["H", 0.6667, 0.1667, 0.3479], ["H", 0.8333, 0.5, 0.3479], ["H", 0.0, 0.8333, 0.3479], ["H", 0.0, 0.3333, 0.3479], ["Si", 0.9941, 0.4977, 0.9994], ["Si", 0.1665, 0.8363, 0.0008], ["Si", 0.0014, 0.0052, 1.0], ["Si", 0.1642, 0.332, 0.998], ["Si", 0.3311, 0.6669, 0.9987], ["Si", 0.3358, 0.1673, 0.9996], ["Si", 0.506, 0.5065, 0.9979], ["Si", 0.6724, 0.8347, 0.9981], ["Si", 0.5029, 0.0011, 0.002], ["Si", 0.6656, 0.332, 0.0027], ["Si", 0.8324, 0.6636, 0.0016], ["Si", 0.8343, 0.1663, 0.0014], ["C", 0.1636, 0.6655, 0.0129], ["C", 0.3347, 0.0006, 0.0148], ["C", 0.1687, 0.1688, 0.0133], ["C", 0.3336, 0.5, 0.0115], ["C", 0.5006, 0.8313, 0.013], ["C", 0.4994, 0.3367, 0.0134], ["C", 0.6685, 0.6674, 0.0142], ["C", 0.8348, 0.0013, 0.0142], ["C", 0.6687, 0.1665, 0.0156], ["C", 0.833, 0.4996, 0.0153], ["C", 0.9983, 0.8351, 0.0136], ["C", 0.0007, 0.3353, 0.0135], ["Si", 0.1662, 0.6662, 0.0556], ["Si", 0.3335, 0.0002, 0.0564], ["Si", 0.1671, 0.1673, 0.0557], ["Si", 0.3335, 0.4999, 0.055], ["Si", 0.5, 0.8323, 0.0555], ["Si", 0.4994, 0.3344, 0.0558], ["Si", 0.6667, 0.6666, 0.056], ["Si", 0.8334, 0.9998, 0.0561], ["Si", 0.6671, 0.1664, 0.0569], ["Si", 0.8336, 0.5001, 0.0568], ["Si", 0.9994, 0.834, 0.0561], ["Si", 0.0004, 0.334, 0.0559], ["C", 0.1667, 0.5, 0.0699], ["C", 0.3333, 0.8333, 0.0699], ["C", 0.1667, 1.0, 0.0699], ["C", 0.3333, 0.3333, 0.0699], ["C", 0.5, 0.6667, 0.0699], ["C", 0.5, 0.1667, 0.0699], ["C", 0.6667, 0.5, 0.0699], ["C", 0.8333, 0.8333, 0.0699], ["C", 0.6667, 1.0, 0.0699], ["C", 0.8333, 0.3333, 0.0699], ["C", 0.0, 0.6667, 0.0699], ["C", 0.0, 0.1667, 0.0699], ["Si", 0.1667, 0.5, 0.1121], ["Si", 0.3333, 0.8333, 0.1121], ["Si", 0.1667, 1.0, 0.1121], ["Si", 0.3333, 0.3333, 0.1121], ["Si", 0.5, 0.6667, 0.1121], ["Si", 0.5, 0.1667, 0.1121], ["Si", 0.6667, 0.5, 0.1121], ["Si", 0.8333, 0.8333, 0.1121], ["Si", 0.6667, 1.0, 0.1121], ["Si", 0.8333, 0.3333, 0.1121], ["Si", 0.0, 0.6667, 0.1121], ["Si", 0.0, 0.1667, 0.1121], ["C", 0.1667, 0.6667, 0.1261], ["C", 0.3333, 0.0, 0.1261], ["C", 0.1667, 0.1667, 0.1261], ["C", 0.3333, 0.5, 0.1261], ["C", 0.5, 0.8333, 0.1261], ["C", 0.5, 0.3333, 0.1261], ["C", 0.6667, 0.6667, 0.1261], ["C", 0.8333, 0.0, 0.1261], ["C", 0.6667, 0.1667, 0.1261], ["C", 0.8333, 0.5, 0.1261], ["C", 0.0, 0.8333, 0.1261], ["C", 0.0, 0.3333, 0.1261], ["Si", 0.1667, 0.6667, 0.1681], ["Si", 0.3333, 0.0, 0.1681], ["Si", 0.1667, 0.1667, 0.1681], ["Si", 0.3333, 0.5, 0.1681], ["Si", 0.5, 0.8333, 0.1681], ["Si", 0.5, 0.3333, 0.1681], ["Si", 0.6667, 0.6667, 0.1681], ["Si", 0.8333, 0.0, 0.1681], ["Si", 0.6667, 0.1667, 0.1681], ["Si", 0.8333, 0.5, 0.1681], ["Si", 0.0, 0.8333, 0.1681], ["Si", 0.0, 0.3333, 0.1681], ["C", 1.0, 0.5, 0.182], ["C", 0.1667, 0.8333, 0.182], ["C", 0.0, 0.0, 0.182], ["C", 0.1667, 0.3333, 0.182], ["C", 0.3333, 0.6667, 0.182], ["C", 0.3333, 0.1667, 0.182], ["C", 0.5, 0.5, 0.182], ["C", 0.6667, 0.8333, 0.182], ["C", 0.5, 1.0, 0.182], ["C", 0.6667, 0.3333, 0.182], ["C", 0.8333, 0.6667, 0.182], ["C", 0.8333, 0.1667, 0.182], ["Si", 1.0, 0.5, 0.2242], ["Si", 0.1667, 0.8333, 0.2242], ["Si", 0.0, 0.0, 0.2242], ["Si", 0.1667, 0.3333, 0.2242], ["Si", 0.3333, 0.6667, 0.2242], ["Si", 0.3333, 0.1667, 0.2242], ["Si", 0.5, 0.5, 0.2242], ["Si", 0.6667, 0.8333, 0.2242], ["Si", 0.5, 1.0, 0.2242], ["Si", 0.6667, 0.3333, 0.2242], ["Si", 0.8333, 0.6667, 0.2242], ["Si", 0.8333, 0.1667, 0.2242], ["C", 0.1667, 0.6667, 0.2382], ["C", 0.3333, 0.0, 0.2382], ["C", 0.1667, 0.1667, 0.2382], ["C", 0.3333, 0.5, 0.2382], ["C", 0.5, 0.8333, 0.2382], ["C", 0.5, 0.3333, 0.2382], ["C", 0.6667, 0.6667, 0.2382], ["C", 0.8333, 0.0, 0.2382], ["C", 0.6667, 0.1667, 0.2382], ["C", 0.8333, 0.5, 0.2382], ["C", 0.0, 0.8333, 0.2382], ["C", 0.0, 0.3333, 0.2382], ["H", 0.1667, 0.6667, 0.262], ["H", 0.3333, 0.0, 0.262], ["H", 0.1667, 0.1667, 0.262], ["H", 0.3333, 0.5, 0.262], ["H", 0.5, 0.8333, 0.262], ["H", 0.5, 0.3333, 0.262], ["H", 0.6667, 0.6667, 0.262], ["H", 0.8333, 0.0, 0.262], ["H", 0.6667, 0.1667, 0.262], ["H", 0.8333, 0.5, 0.262], ["H", 0.0, 0.8333, 0.262], ["H", 0.0, 0.3333, 0.262], ["O", 0.0487, 0.7946, 0.691], ["O", 0.2344, 0.9382, 0.7282], ["Hf", 0.635, 0.9512, 0.6803], ["O", 0.7488, 0.5505, 0.8641], ["Si", 0.6108, 0.6856, 0.9407], ["O", 0.4096, 0.1368, 0.6896], ["N", 0.2908, 0.035, 0.8558], ["Hf", 0.2562, 0.2922, 0.8013], ["O", 0.6336, 0.3288, 0.6492], ["O", 0.5157, 0.086, 0.9126], ["Si", 0.654, 0.4274, 0.889], ["O", 0.5442, 0.3147, 0.7473], ["O", 0.7337, 0.7075, 0.9144], ["O", 0.6586, 0.7759, 0.7028], ["Hf", 0.3538, 0.466, 0.8841], ["O", 0.1237, 0.3897, 0.7933], ["O", 0.9847, 0.5345, 0.8063], ["N", 0.9555, 0.23, 0.7363], ["O", 0.479, 0.6697, 0.9176], ["Hf", 0.2839, 0.9278, 0.7681], ["Hf", 0.5561, 0.2411, 0.7879], ["O", 0.5335, 0.6194, 0.8588], ["N", 0.4649, 0.3155, 0.8302], ["N", 0.9892, 0.677, 0.9173], ["Hf", 0.3044, 0.9196, 0.6877], ["O", 0.1649, 0.2513, 0.8991], ["Hf", 0.6803, 0.188, 0.9391], ["O", 0.9033, 0.2761, 0.8478], ["O", 0.837, 0.3948, 0.6864], ["Hf", 0.6476, 0.6189, 0.6743], ["O", 0.1639, 0.849, 0.9648], ["O", 0.3064, 0.6483, 0.6475], ["O", 0.2441, 0.4163, 0.8453], ["N", 0.3038, 0.1077, 0.7922], ["Hf", 0.7218, 0.1163, 0.7493], ["O", 0.1809, 0.1717, 0.6958], ["Hf", 0.137, 0.7805, 0.8871], ["O", 0.9304, 0.9907, 0.9053], ["O", 0.4924, 0.9816, 0.6495], ["Si", 0.7272, 0.8013, 0.7384], ["N", 0.4316, 0.8475, 0.703], ["O", 0.7096, 0.9492, 0.8643], ["N", 0.6916, 0.8322, 0.9613], ["Hf", 0.9539, 0.5798, 0.7068], ["O", 0.0041, 0.0174, 0.9627], ["Hf", 0.7387, 0.7807, 0.869], ["O", 0.1627, 0.8436, 0.6445], ["O", 0.4341, 0.4766, 0.7894], ["Si", 0.1601, 0.5104, 0.6619], ["O", 0.8344, 0.1638, 0.9643], ["Si", 0.3251, 0.6668, 0.9262], ["Si", 0.0025, 0.8224, 0.6578], ["Hf", 0.6248, 0.314, 0.695], ["O", 0.3073, 0.8013, 0.9139], ["O", 0.2261, 0.2709, 0.7553], ["O", 0.295, 0.7465, 0.7692], ["Si", 0.3373, 0.2415, 0.6803], ["O", 0.7742, 0.7437, 0.8266], ["O", 0.8282, 0.1947, 0.9081], ["Hf", 0.4481, 0.436, 0.7409], ["O", 0.6214, 0.6354, 0.7492], ["O", 0.1141, 0.1045, 0.8307], ["Hf", 0.1158, 0.0652, 0.8781], ["O", 0.3323, 0.5455, 0.7369], ["O", 0.8712, 0.0421, 0.6946], ["O", 0.5287, 0.5339, 0.9612], ["N", 0.6846, 0.1446, 0.7057], ["N", 0.8394, 0.6832, 0.648], ["Hf", 0.9946, 0.1778, 0.9322], ["Hf", 0.0749, 0.4467, 0.8333], ["O", 0.6563, 0.8218, 0.6474], ["O", 0.5634, 0.1172, 0.8321], ["O", 0.0109, 0.9737, 0.6469], ["O", 0.3167, 0.6632, 0.962], ["O", 0.2243, 0.529, 0.9053], ["O", 0.1531, 0.3611, 0.6479], ["O", 0.0781, 0.6275, 0.8551], ["Hf", 0.4452, 0.7612, 0.7421], ["O", 0.9665, 0.4881, 0.9622], ["Hf", 0.0265, 0.087, 0.7257], ["O", 0.0248, 0.5169, 0.6449], ["Hf", 0.5912, 0.5331, 0.8196], ["N", 0.9651, 0.5224, 0.7488], ["O", 0.7534, 0.4224, 0.9179], ["Hf", 0.1132, 0.4373, 0.7467], ["N", 0.1652, 0.9679, 0.9116], ["Si", 0.8831, 0.5473, 0.9406], ["O", 0.9801, 0.8318, 0.865], ["O", 0.6726, 0.3287, 0.9669], ["Hf", 0.7213, 0.1374, 0.8654], ["Hf", 0.3346, 0.9997, 0.9383], ["O", 0.5008, 0.0461, 0.7653], ["O", 0.5023, 0.4138, 0.8989], ["Hf", 0.9233, 0.6685, 0.829], ["Si", 0.8572, 0.456, 0.78], ["O", 0.8176, 0.1559, 0.6483], ["O", 0.3193, 0.206, 0.6451], ["N", 0.1058, 0.4872, 0.6979], ["N", 0.4676, 0.4017, 0.6951], ["O", 0.5028, 0.5218, 0.6433], ["O", 0.9023, 0.8799, 0.7403], ["N", 0.6624, 0.9018, 0.7544], ["O", 0.8417, 0.6493, 0.9639], ["N", 0.7618, 0.2733, 0.7805], ["Hf", 0.9069, 0.2528, 0.6891], ["Si", 0.2012, 0.0143, 0.8218], ["O", 0.3424, 0.1572, 0.9635], ["O", 0.1044, 0.847, 0.8089], ["O", 0.1377, 0.315, 0.9619], ["O", 0.5136, 0.0172, 0.9656], ["Si", 0.467, 0.1784, 0.8493], ["Hf", 0.9556, 0.8463, 0.933], ["O", 0.7466, 0.5475, 0.7041], ["O", 0.6071, 0.2681, 0.874], ["N", 0.7426, 0.5061, 0.7974]]}, "structure_after_r2scan": {"lattice_angstrom": [[9.228, 5.328, 0.0], [-9.228, 5.328, 0.0], [0.0, 0.0, 44.928]], "sites_fractional": [["Si", 0.9993, 0.5013, 0.6086], ["Si", 0.1694, 0.8352, 0.607], ["Si", 0.0004, 0.996, 0.6102], ["Si", 0.1625, 0.3356, 0.6105], ["Si", 0.3306, 0.6647, 0.6097], ["Si", 0.332, 0.1742, 0.6098], ["Si", 0.4987, 0.502, 0.608], ["Si", 0.6646, 0.8293, 0.6103], ["Si", 0.4987, 0.9969, 0.6128], ["Si", 0.6599, 0.3315, 0.6131], ["Si", 0.8315, 0.6659, 0.6093], ["Si", 0.8295, 0.1638, 0.6115], ["C", 0.1672, 0.6678, 0.5948], ["C", 0.3362, 0.0051, 0.5972], ["C", 0.1622, 0.1677, 0.5967], ["C", 0.3294, 0.4988, 0.5956], ["C", 0.4979, 0.8318, 0.5969], ["C", 0.4994, 0.3346, 0.5957], ["C", 0.6669, 0.6672, 0.5948], ["C", 0.833, 0.9984, 0.5973], ["C", 0.6633, 0.1653, 0.5982], ["C", 0.8295, 0.4969, 0.5971], ["C", 0.0003, 0.832, 0.5947], ["C", 0.9955, 0.3313, 0.5962], ["Si", 0.1669, 0.6668, 0.5533], ["Si", 0.335, 0.0017, 0.5543], ["Si", 0.1654, 0.1671, 0.5542], ["Si", 0.3323, 0.4996, 0.5538], ["Si", 0.4995, 0.833, 0.5545], ["Si", 0.5004, 0.3334, 0.554], ["Si", 0.6671, 0.667, 0.5535], ["Si", 0.8334, 0.9997, 0.5546], ["Si", 0.6657, 0.1665, 0.5551], ["Si", 0.8319, 0.4986, 0.5545], ["Si", 0.9995, 0.8328, 0.5533], ["Si", 0.9987, 0.3322, 0.5541], ["C", 0.1667, 0.5, 0.54], ["C", 0.3333, 0.8333, 0.54], ["C", 0.1667, 1.0, 0.54], ["C", 0.3333, 0.3333, 0.54], ["C", 0.5, 0.6667, 0.54], ["C", 0.5, 0.1667, 0.54], ["C", 0.6667, 0.5, 0.54], ["C", 0.8333, 0.8333, 0.54], ["C", 0.6667, 1.0, 0.54], ["C", 0.8333, 0.3333, 0.54], ["C", 0.0, 0.6667, 0.54], ["C", 0.0, 0.1667, 0.54], ["Si", 0.1667, 0.5, 0.4979], ["Si", 0.3333, 0.8333, 0.4979], ["Si", 0.1667, 1.0, 0.4979], ["Si", 0.3333, 0.3333, 0.4979], ["Si", 0.5, 0.6667, 0.4979], ["Si", 0.5, 0.1667, 0.4979], ["Si", 0.6667, 0.5, 0.4979], ["Si", 0.8333, 0.8333, 0.4979], ["Si", 0.6667, 1.0, 0.4979], ["Si", 0.8333, 0.3333, 0.4979], ["Si", 0.0, 0.6667, 0.4979], ["Si", 0.0, 0.1667, 0.4979], ["C", 0.1667, 0.6667, 0.4838], ["C", 0.3333, 0.0, 0.4838], ["C", 0.1667, 0.1667, 0.4838], ["C", 0.3333, 0.5, 0.4838], ["C", 0.5, 0.8333, 0.4838], ["C", 0.5, 0.3333, 0.4838], ["C", 0.6667, 0.6667, 0.4838], ["C", 0.8333, 0.0, 0.4838], ["C", 0.6667, 0.1667, 0.4838], ["C", 0.8333, 0.5, 0.4838], ["C", 0.0, 0.8333, 0.4838], ["C", 0.0, 0.3333, 0.4838], ["Si", 0.1667, 0.6667, 0.4418], ["Si", 0.3333, 0.0, 0.4418], ["Si", 0.1667, 0.1667, 0.4418], ["Si", 0.3333, 0.5, 0.4418], ["Si", 0.5, 0.8333, 0.4418], ["Si", 0.5, 0.3333, 0.4418], ["Si", 0.6667, 0.6667, 0.4418], ["Si", 0.8333, 0.0, 0.4418], ["Si", 0.6667, 0.1667, 0.4418], ["Si", 0.8333, 0.5, 0.4418], ["Si", 0.0, 0.8333, 0.4418], ["Si", 0.0, 0.3333, 0.4418], ["C", 1.0, 0.5, 0.4279], ["C", 0.1667, 0.8333, 0.4279], ["C", 0.0, 0.0, 0.4279], ["C", 0.1667, 0.3333, 0.4279], ["C", 0.3333, 0.6667, 0.4279], ["C", 0.3333, 0.1667, 0.4279], ["C", 0.5, 0.5, 0.4279], ["C", 0.6667, 0.8333, 0.4279], ["C", 0.5, 1.0, 0.4279], ["C", 0.6667, 0.3333, 0.4279], ["C", 0.8333, 0.6667, 0.4279], ["C", 0.8333, 0.1667, 0.4279], ["Si", 1.0, 0.5, 0.3858], ["Si", 0.1667, 0.8333, 0.3858], ["Si", 0.0, 0.0, 0.3858], ["Si", 0.1667, 0.3333, 0.3858], ["Si", 0.3333, 0.6667, 0.3858], ["Si", 0.3333, 0.1667, 0.3858], ["Si", 0.5, 0.5, 0.3858], ["Si", 0.6667, 0.8333, 0.3858], ["Si", 0.5, 1.0, 0.3858], ["Si", 0.6667, 0.3333, 0.3858], ["Si", 0.8333, 0.6667, 0.3858], ["Si", 0.8333, 0.1667, 0.3858], ["C", 0.1667, 0.6667, 0.3717], ["C", 0.3333, 0.0, 0.3717], ["C", 0.1667, 0.1667, 0.3717], ["C", 0.3333, 0.5, 0.3717], ["C", 0.5, 0.8333, 0.3717], ["C", 0.5, 0.3333, 0.3717], ["C", 0.6667, 0.6667, 0.3717], ["C", 0.8333, 0.0, 0.3717], ["C", 0.6667, 0.1667, 0.3717], ["C", 0.8333, 0.5, 0.3717], ["C", 0.0, 0.8333, 0.3717], ["C", 0.0, 0.3333, 0.3717], ["H", 0.1667, 0.6667, 0.3479], ["H", 0.3333, 0.0, 0.3479], ["H", 0.1667, 0.1667, 0.3479], ["H", 0.3333, 0.5, 0.3479], ["H", 0.5, 0.8333, 0.3479], ["H", 0.5, 0.3333, 0.3479], ["H", 0.6667, 0.6667, 0.3479], ["H", 0.8333, 0.0, 0.3479], ["H", 0.6667, 0.1667, 0.3479], ["H", 0.8333, 0.5, 0.3479], ["H", 0.0, 0.8333, 0.3479], ["H", 0.0, 0.3333, 0.3479], ["Si", 0.9959, 0.4967, 0.9996], ["Si", 0.1664, 0.8356, 0.0006], ["Si", 0.002, 0.0042, 0.0002], ["Si", 0.1653, 0.3311, 0.998], ["Si", 0.3324, 0.6659, 0.9987], ["Si", 0.3366, 0.1674, 0.9995], ["Si", 0.5076, 0.5058, 0.9979], ["Si", 0.6726, 0.8338, 0.9981], ["Si", 0.5043, 0.0001, 0.0018], ["Si", 0.6667, 0.3312, 0.0022], ["Si", 0.8338, 0.6623, 0.0015], ["Si", 0.8357, 0.1657, 0.0012], ["C", 0.1651, 0.6655, 0.0126], ["C", 0.3355, 1.0, 0.0144], ["C", 0.1696, 0.1681, 0.0134], ["C", 0.3348, 0.4993, 0.0114], ["C", 0.501, 0.8306, 0.013], ["C", 0.5009, 0.3361, 0.0132], ["C", 0.6699, 0.6668, 0.0141], ["C", 0.8354, 0.0006, 0.0142], ["C", 0.6697, 0.1659, 0.0153], ["C", 0.8339, 0.4984, 0.0152], ["C", 0.9988, 0.8341, 0.0136], ["C", 0.0019, 0.3345, 0.0135], ["Si", 0.1664, 0.6662, 0.0555], ["Si", 0.3336, 0.9999, 0.0561], ["Si", 0.1672, 0.1672, 0.0556], ["Si", 0.3337, 0.4995, 0.0549], ["Si", 0.5001, 0.8322, 0.0555], ["Si", 0.4997, 0.3343, 0.0557], ["Si", 0.667, 0.6665, 0.0559], ["Si", 0.8334, 0.9997, 0.056], ["Si", 0.6673, 0.1663, 0.0567], ["Si", 0.8334, 0.4997, 0.0566], ["Si", 0.9993, 0.8337, 0.056], ["Si", 0.0005, 0.3337, 0.0558], ["C", 0.1667, 0.5, 0.0699], ["C", 0.3333, 0.8333, 0.0699], ["C", 0.1667, 1.0, 0.0699], ["C", 0.3333, 0.3333, 0.0699], ["C", 0.5, 0.6667, 0.0699], ["C", 0.5, 0.1667, 0.0699], ["C", 0.6667, 0.5, 0.0699], ["C", 0.8333, 0.8333, 0.0699], ["C", 0.6667, 1.0, 0.0699], ["C", 0.8333, 0.3333, 0.0699], ["C", 0.0, 0.6667, 0.0699], ["C", 0.0, 0.1667, 0.0699], ["Si", 0.1667, 0.5, 0.1121], ["Si", 0.3333, 0.8333, 0.1121], ["Si", 0.1667, 1.0, 0.1121], ["Si", 0.3333, 0.3333, 0.1121], ["Si", 0.5, 0.6667, 0.1121], ["Si", 0.5, 0.1667, 0.1121], ["Si", 0.6667, 0.5, 0.1121], ["Si", 0.8333, 0.8333, 0.1121], ["Si", 0.6667, 1.0, 0.1121], ["Si", 0.8333, 0.3333, 0.1121], ["Si", 0.0, 0.6667, 0.1121], ["Si", 0.0, 0.1667, 0.1121], ["C", 0.1667, 0.6667, 0.1261], ["C", 0.3333, 0.0, 0.1261], ["C", 0.1667, 0.1667, 0.1261], ["C", 0.3333, 0.5, 0.1261], ["C", 0.5, 0.8333, 0.1261], ["C", 0.5, 0.3333, 0.1261], ["C", 0.6667, 0.6667, 0.1261], ["C", 0.8333, 0.0, 0.1261], ["C", 0.6667, 0.1667, 0.1261], ["C", 0.8333, 0.5, 0.1261], ["C", 0.0, 0.8333, 0.1261], ["C", 0.0, 0.3333, 0.1261], ["Si", 0.1667, 0.6667, 0.1681], ["Si", 0.3333, 0.0, 0.1681], ["Si", 0.1667, 0.1667, 0.1681], ["Si", 0.3333, 0.5, 0.1681], ["Si", 0.5, 0.8333, 0.1681], ["Si", 0.5, 0.3333, 0.1681], ["Si", 0.6667, 0.6667, 0.1681], ["Si", 0.8333, 0.0, 0.1681], ["Si", 0.6667, 0.1667, 0.1681], ["Si", 0.8333, 0.5, 0.1681], ["Si", 0.0, 0.8333, 0.1681], ["Si", 0.0, 0.3333, 0.1681], ["C", 1.0, 0.5, 0.182], ["C", 0.1667, 0.8333, 0.182], ["C", 0.0, 0.0, 0.182], ["C", 0.1667, 0.3333, 0.182], ["C", 0.3333, 0.6667, 0.182], ["C", 0.3333, 0.1667, 0.182], ["C", 0.5, 0.5, 0.182], ["C", 0.6667, 0.8333, 0.182], ["C", 0.5, 1.0, 0.182], ["C", 0.6667, 0.3333, 0.182], ["C", 0.8333, 0.6667, 0.182], ["C", 0.8333, 0.1667, 0.182], ["Si", 1.0, 0.5, 0.2242], ["Si", 0.1667, 0.8333, 0.2242], ["Si", 0.0, 0.0, 0.2242], ["Si", 0.1667, 0.3333, 0.2242], ["Si", 0.3333, 0.6667, 0.2242], ["Si", 0.3333, 0.1667, 0.2242], ["Si", 0.5, 0.5, 0.2242], ["Si", 0.6667, 0.8333, 0.2242], ["Si", 0.5, 1.0, 0.2242], ["Si", 0.6667, 0.3333, 0.2242], ["Si", 0.8333, 0.6667, 0.2242], ["Si", 0.8333, 0.1667, 0.2242], ["C", 0.1667, 0.6667, 0.2382], ["C", 0.3333, 0.0, 0.2382], ["C", 0.1667, 0.1667, 0.2382], ["C", 0.3333, 0.5, 0.2382], ["C", 0.5, 0.8333, 0.2382], ["C", 0.5, 0.3333, 0.2382], ["C", 0.6667, 0.6667, 0.2382], ["C", 0.8333, 0.0, 0.2382], ["C", 0.6667, 0.1667, 0.2382], ["C", 0.8333, 0.5, 0.2382], ["C", 0.0, 0.8333, 0.2382], ["C", 0.0, 0.3333, 0.2382], ["H", 0.1667, 0.6667, 0.262], ["H", 0.3333, 0.0, 0.262], ["H", 0.1667, 0.1667, 0.262], ["H", 0.3333, 0.5, 0.262], ["H", 0.5, 0.8333, 0.262], ["H", 0.5, 0.3333, 0.262], ["H", 0.6667, 0.6667, 0.262], ["H", 0.8333, 0.0, 0.262], ["H", 0.6667, 0.1667, 0.262], ["H", 0.8333, 0.5, 0.262], ["H", 0.0, 0.8333, 0.262], ["H", 0.0, 0.3333, 0.262], ["O", 0.052, 0.7949, 0.691], ["O", 0.2472, 0.9253, 0.728], ["Hf", 0.6454, 0.9467, 0.6804], ["O", 0.7595, 0.548, 0.864], ["Si", 0.6179, 0.6851, 0.9409], ["O", 0.4169, 0.1293, 0.6895], ["N", 0.3051, 0.0339, 0.8559], ["Hf", 0.2673, 0.288, 0.8014], ["O", 0.641, 0.3308, 0.6493], ["O", 0.5154, 0.0949, 0.9131], ["Si", 0.6657, 0.4235, 0.8886], ["O", 0.5572, 0.3145, 0.7465], ["O", 0.7411, 0.7063, 0.915], ["O", 0.6754, 0.7738, 0.7013], ["Hf", 0.3639, 0.4633, 0.8847], ["O", 0.137, 0.3875, 0.7931], ["O", 0.9961, 0.5312, 0.8063], ["N", 0.9673, 0.2299, 0.7351], ["O", 0.4851, 0.666, 0.9177], ["Hf", 0.302, 0.9244, 0.768], ["Hf", 0.5707, 0.2426, 0.7876], ["O", 0.5443, 0.6173, 0.8592], ["N", 0.4817, 0.3116, 0.8298], ["N", 0.9957, 0.6739, 0.9172], ["Hf", 0.3164, 0.9114, 0.687], ["O", 0.1745, 0.2487, 0.8992], ["Hf", 0.6837, 0.1866, 0.9386], ["O", 0.9227, 0.2749, 0.8466], ["O", 0.8436, 0.3929, 0.6877], ["Hf", 0.653, 0.611, 0.6738], ["O", 0.1606, 0.8499, 0.9644], ["O", 0.3074, 0.6485, 0.6469], ["O", 0.26, 0.4148, 0.8451], ["N", 0.3181, 0.1033, 0.7918], ["Hf", 0.732, 0.1163, 0.7485], ["O", 0.1875, 0.1641, 0.6958], ["Hf", 0.1463, 0.7758, 0.8875], ["O", 0.941, 0.9882, 0.9053], ["O", 0.493, 0.9766, 0.6497], ["Si", 0.7378, 0.7988, 0.7371], ["N", 0.4433, 0.8395, 0.703], ["O", 0.7276, 0.9487, 0.8628], ["N", 0.6913, 0.8324, 0.9612], ["Hf", 0.9615, 0.581, 0.7071], ["O", 0.0057, 0.016, 0.9628], ["Hf", 0.7509, 0.7778, 0.8692], ["O", 0.1642, 0.8386, 0.6443], ["O", 0.4468, 0.4677, 0.789], ["Si", 0.1639, 0.5103, 0.6617], ["O", 0.8381, 0.1632, 0.964], ["Si", 0.3321, 0.6651, 0.9263], ["Si", 0.0066, 0.8213, 0.6579], ["Hf", 0.6321, 0.3096, 0.6956], ["O", 0.3179, 0.802, 0.9145], ["O", 0.2365, 0.262, 0.7555], ["O", 0.3195, 0.7463, 0.7704], ["Si", 0.3438, 0.2326, 0.6803], ["O", 0.7857, 0.7399, 0.8268], ["O", 0.8299, 0.1874, 0.9073], ["Hf", 0.4487, 0.4251, 0.7404], ["O", 0.6131, 0.6374, 0.7482], ["O", 0.1275, 0.1, 0.8303], ["Hf", 0.1248, 0.0628, 0.8779], ["O", 0.3338, 0.5345, 0.7356], ["O", 0.8812, 0.04, 0.694], ["O", 0.5341, 0.5328, 0.9612], ["N", 0.6934, 0.1413, 0.7049], ["N", 0.8441, 0.6815, 0.6477], ["Hf", 0.9983, 0.1735, 0.9325], ["Hf", 0.0922, 0.4493, 0.833], ["O", 0.6589, 0.8197, 0.6467], ["O", 0.5759, 0.1101, 0.832], ["O", 0.015, 0.9717, 0.6465], ["O", 0.3197, 0.6598, 0.962], ["O", 0.2321, 0.5291, 0.9047], ["O", 0.1551, 0.3596, 0.6478], ["O", 0.0901, 0.6252, 0.855], ["Hf", 0.4599, 0.7505, 0.7419], ["O", 0.9706, 0.4859, 0.9625], ["Hf", 0.0323, 0.0809, 0.7252], ["O", 0.0256, 0.5113, 0.6447], ["Hf", 0.6033, 0.5303, 0.82], ["N", 0.9778, 0.5258, 0.749], ["O", 0.763, 0.42, 0.9178], ["Hf", 0.1193, 0.436, 0.7469], ["N", 0.1718, 0.9633, 0.911], ["Si", 0.8891, 0.5457, 0.9408], ["O", 0.9918, 0.8293, 0.8647], ["O", 0.6757, 0.3273, 0.9664], ["Hf", 0.7399, 0.137, 0.8637], ["Hf", 0.3392, 0.0032, 0.9389], ["O", 0.517, 0.0486, 0.7648], ["O", 0.512, 0.4074, 0.8979], ["Hf", 0.937, 0.6682, 0.8288], ["Si", 0.8694, 0.4565, 0.7799], ["O", 0.8218, 0.153, 0.648], ["O", 0.3228, 0.1982, 0.6452], ["N", 0.1123, 0.4903, 0.6976], ["N", 0.4729, 0.3938, 0.6948], ["O", 0.5041, 0.5189, 0.6434], ["O", 0.9115, 0.8711, 0.7396], ["N", 0.6775, 0.9048, 0.7518], ["O", 0.8469, 0.6477, 0.9637], ["N", 0.7759, 0.2738, 0.7801], ["Hf", 0.9161, 0.2529, 0.6883], ["Si", 0.2172, 0.012, 0.8217], ["O", 0.3431, 0.1593, 0.9635], ["O", 0.1194, 0.844, 0.8093], ["O", 0.1407, 0.3134, 0.9618], ["O", 0.5165, 0.0153, 0.9653], ["Si", 0.4815, 0.1738, 0.8493], ["Hf", 0.9693, 0.8461, 0.9337], ["O", 0.753, 0.5459, 0.7044], ["O", 0.6265, 0.2673, 0.873], ["N", 0.7554, 0.5078, 0.7968]]}, "definitions": "The barrier for holes is the channel's valence edge less the insulator's, and that for electrons is the insulator's conduction edge less the channel's. By our own rule, the glass's valence edge passes over one filled level for every 20 anions, which in oxides usually puts it 0.2 to 0.7 eV under the highest, and with nitrogen can put it further. Its conduction edge passes over up to as many empty levels that are spread over fewer than ten atoms.", "run_times": ["r²SCAN and HSE06 on the channel's crystal (8 atoms): 8 s on 16 vCPUs (Intel Xeon).", "melt, quench and vibrations of the glass with PET-MAD, 6 runs (104 atoms): 2,120 to 2,513 s each on 4 vCPUs (AMD EPYC).", "r²SCAN relaxation of the glass in the DFT code, 6 runs (104 atoms): 270 to 1,382 s each on 16 vCPUs (Intel Xeon).", "levels of the glass in the DFT code, once with HSE06 and twice with dielectric-dependent PBE0, 6 runs (104 atoms): 652 to 1,276 s each on 16 vCPUs (Intel Xeon).", "melt and quench of the insulator on the channel with PET-MAD, 10 runs (283 atoms): 1,268 to 1,896 s each on 16 vCPUs (AMD EPYC).", "r²SCAN relaxation of the stack in the DFT code, 10 runs (379 atoms): 259 to 612 s each on 16 vCPUs (Intel Xeon)."]}